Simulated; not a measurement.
{"formula": "HfO2", "space_group": "Pca2_1", "property": "a dopant's or impurity's charge states, levels and formation energy", "of": {"defect": "Be on Hf's site"}, "series": ["Guests on Hf's site in HfO2 (Pca2_1)", "Be on Hf's site in different crystals"], "results": {"r²SCAN": {"method": {"name": "r²SCAN supercell at one k-point, searched from several starting structures in PBEsol, corrected for its size, and set against HSE06's band edges, with the energies of the states that are stable or nearly so from a larger supercell of 192 atoms", "program": "VASP 6.6.1 for the supercells and the alignment of the band edges, and our DFT code for the host's permittivities, gap in HSE06 and competing phases, with our own scripts for the search, the relaxations and the size correction", "known_error": "As it's run here, against 16 measured levels of s and p elements on a site (12 in Si or Ge), this method was 0.09 eV off on average, or 7% of the gap (34% at worst), where guessing mid-gap is 31% off. That passed our mark. It gave no value for 2 more. The tests of the method as it's run here weren't blind: the calculation, and our rules for which values count, were refined after results on those cases had been seen, though nothing was fitted to them. Formation energies were checked only for 8 interstitial 3d metals in Si, and were 0.43 eV (16%) from measured ones on average, and mostly too low.", "formation_energies": "They are VASP's, all lowered by 0.13 eV, which is our DFT code's difference from it on single points at a charge of −2, each with its own elements. That is because VASP's PAW files here are lighter. At a charge of +1 the shifted energy still lies about 0.17 eV above our DFT code's."}, "values": {"host_band_gap_in_HSE06_eV": 6.08, "stable_charges": [2, 1, 0, -2], "transition_levels": [{"charges": "+2/+1", "above_valence_band_eV": 0.69, "below_conduction_band_eV": 5.4}, {"charges": "+1/0", "above_valence_band_eV": 0.98, "below_conduction_band_eV": 5.1}, {"charges": "0/-2", "above_valence_band_eV": 1.42, "below_conduction_band_eV": 4.66}], "formation_energy_with_fermi_level_at_valence_band_top_eV": {"+2": 2.59, "+1": 3.28, "0": 4.26, "-2": 7.11}, "formation_energy_with_fermi_level_in_mid_gap_eV": 1.02, "growth_for_these_energies": {"favours_the_defect": "most", "chemical_potentials_from_elements_at_0_K_eV": {"Be": -4.85, "Hf": -9.15}, "in_equilibrium_with": ["O₂ gas at 1000 K and 1 bar", "solid BeO from the Materials Project"]}, "unpaired_electrons": {"+2": 0, "+1": 1, "0": 0, "-2": 0}, "further_charges_may_be_stable": true}, "bader_charges": {"method": "Bader's partition of r²SCAN's density in our DFT code, on VASP's structures and spins, in units of e. They are usually much smaller than formal charges.", "by_the_cell's_charge": {"+2": {"guest": 1.77, "atom_that_it_replaces": 2.74, "nearest_neighbours": [{"element": "O", "count": 4, "mean_charge": -1.16, "in_the_perfect_crystal": -1.37}]}, "+1": {"guest": 1.76, "atom_that_it_replaces": 2.74, "nearest_neighbours": [{"element": "O", "count": 4, "mean_charge": -1.18, "in_the_perfect_crystal": -1.37}]}, "0": {"guest": 1.77, "atom_that_it_replaces": 2.74, "nearest_neighbours": [{"element": "O", "count": 4, "mean_charge": -1.29, "in_the_perfect_crystal": -1.37}]}, "−2": {"guest": 1.76, "atom_that_it_replaces": 2.74, "nearest_neighbours": [{"element": "O", "count": 3, "mean_charge": -1.5, "in_the_perfect_crystal": -1.36}]}}}, "second_code": {"method": "Our DFT code repeated the stable states in r²SCAN as single points on VASP's structures and spins, with its own PAW files and its own energies of the elements. It then searched each for a lower electronic state, with the spin free and the atoms held. The structures, the band edges, any change in a larger supercell and any hydrogen-like estimate are taken from the first calculation, so those aren't checked.", "levels_above_valence_band": {"(+2/+1)": {"VASP_eV": 0.69, "dft_eV": 0.68, "difference_as_percent_of_the_gap": 0.0}, "(+1/0)": {"VASP_eV": 0.98, "dft_eV": 1.05, "difference_as_percent_of_the_gap": 1.1}, "(0/−2)": {"VASP_eV": 1.42, "dft_eV": 1.47, "difference_as_percent_of_the_gap": 0.8}}, "formation_energy_from_the_elements_in_mid_gap": {"VASP_eV": 5.45, "dft_eV": 5.32, "difference_as_percent": -2.3}, "search_by_charge": {"+2": "It found no state more than 0.05 eV lower.", "+1": "It found no state more than 0.05 eV lower.", "0": "It found no state more than 0.05 eV lower.", "−2": "It found no state more than 0.05 eV lower."}}, "g0w0": {"method": "Our DFT code ran G₀W₀ from r²SCAN, without spin–orbit coupling, on the host's own cell, with a k-mesh of 3×3×3, and on the defect's closed shells, with the supercell's 96 sites and one k-point. A closed shell's quasiparticle gives the level with the atoms held, and our own code corrects that for the cell's size, taking its charge as a point. VASP's energy of the relaxation that follows is added where an electron leaves, and subtracted where one arrives. A level that takes several electrons at once is the mean of its steps. These levels weren't converged in the cell's size or checked against measurements, and a d or f level can depend strongly on the functional from which G₀W₀ starts.", "host's_gap_eV": 6.45, "levels": {"(+2/+1)": {"r²SCAN's_level_as_percent_of_HSE06's_gap": 11, "G₀W₀'s_level_above_its_valence_band_eV": 1.02, "as_percent_of_its_gap": 16, "steps": [{"from_charge": 2, "to_charge": 1, "G₀W₀'s_level_with_the_atoms_held_eV": 4.68, "r²SCAN's_relaxation_energy_eV": 3.63, "change_in_a_larger_supercell_eV": -0.03}]}, "(+1/0)": {"r²SCAN's_level_as_percent_of_HSE06's_gap": 16, "no_value_in_G₀W₀": "Some of the charge went to a band."}, "(0/−2)": {"r²SCAN's_level_as_percent_of_HSE06's_gap": 23, "no_value_in_G₀W₀": "Some of the charge went to a band."}}}}, "HSE06": {"method": {"name": "HSE06 supercell at one k-point, with the atoms relaxed from where r²SCAN left them after a search in PBEsol, and corrected for its size, with r²SCAN's changes of energy in a larger supercell of 192 atoms", "program": "Our DFT code, after the semilocal runs in VASP 6.6.1, with our own scripts for the search, the relaxations and the size correction", "known_error": "As it's run here, against 18 measured levels of s and p elements on a site (13 in Si or Ge), this method was 0.08 eV off on average, or 9% of the gap (36% at worst), and mostly too high, where guessing mid-gap is 32% off. That passed our mark. The tests of the method as it's run here weren't blind: the calculation, and our rules for which values count, were refined after results on those cases had been seen, though nothing was fitted to them."}, "values": {"host_band_gap_eV": 6.09, "stable_charges": [2, 1, 0, -2], "transition_levels": [{"charges": "+2/+1", "above_valence_band_eV": 0.92, "below_conduction_band_eV": 5.18}, {"charges": "+1/0", "above_valence_band_eV": 1.09, "below_conduction_band_eV": 5.01}, {"charges": "0/-2", "above_valence_band_eV": 1.6, "below_conduction_band_eV": 4.49}], "further_charges_may_be_stable": true}}, "DD-RSH-CAM": {"method": {"name": "DD-RSH-CAM supercell at one k-point, with the atoms relaxed from where r²SCAN left them after a search in PBEsol, and corrected for its size, with r²SCAN's changes of energy in a larger supercell of 192 atoms", "program": "Our DFT code, after the semilocal runs in VASP 6.6.1, with our own scripts for the search, the relaxations and the size correction", "known_error": "As it's run here, against 16 measured levels of s and p elements on a site (13 in Si or Ge), this method was 0.10 eV off on average, or 10% of the gap (42% at worst), and mostly too high, where guessing mid-gap is 31% off. That passed our mark. It gave no value for 2 more. The tests of the method as it's run here weren't blind: the calculation, and our rules for which values count, were refined after results on those cases had been seen, though nothing was fitted to them."}, "values": {"host_band_gap_eV": 7.12, "stable_charges": [2, 1, 0, -2], "transition_levels": [{"charges": "+2/+1", "above_valence_band_eV": 1.56, "below_conduction_band_eV": 5.56}, {"charges": "+1/0", "above_valence_band_eV": 1.91, "below_conduction_band_eV": 5.22}, {"charges": "0/-2", "above_valence_band_eV": 2.27, "below_conduction_band_eV": 4.85}], "further_charges_may_be_stable": true}}}, "agreement": "The functionals r²SCAN, HSE06 and DD-RSH-CAM agree that this defect can turn positive (a donor level) or negative (an acceptor level), and that it is stable at a charge of +2, +1, 0 and −2. A level counts here however deep it is, and needn't dope the crystal. Further charges may be stable in each. Of the levels that can be compared, (+2/+1) differs most: r²SCAN, HSE06 and DD-RSH-CAM put it 11%, 15% and 22% of the way up their gaps, and differ by 11% of the gap. These results aren't independent: the hybrids start from r²SCAN's structures and spins, or from each other's, and try no other charge, and r²SCAN takes HSE06's band edges.", "formation_energy_from_the_elements_in_mid_gap": {"about": "The guest comes from its element at 0 K, and any atom that it replaces returns to its own, so no compound limits their chemical potentials. The Fermi level is in the middle of HSE06's gap, and each method has its own lowest charge there. The elements have r²SCAN's structures and magnetic orders in each method, but for weak moments and moves worth under 0.05 eV, and any change that r²SCAN found in a larger supercell is added in each. Unless it's noted otherwise, the r²SCAN and rev-vdW-DF2 values are VASP's, shifted by our DFT code's difference from it on single points in r²SCAN. The HSE06 value comes from the same code and supercells as its levels, with no dispersion forces. The rev-vdW-DF2 value comes from single points in VASP on r²SCAN's structures and spins, at each charge within 0.5 eV of the lowest in r²SCAN. HSE06's and rev-vdW-DF2's formation energies haven't been checked against measurements. HSE06's value rests on elemental Hf, and a hybrid is poorly suited to a metal with partly filled d bands.", "r²SCAN": {"program": "VASP, shifted towards our DFT code", "charge": -2, "energy_eV": 5.32}, "HSE06": {"program": "our DFT code", "charge": -2, "energy_eV": 5.33, "by_charge_with_fermi_level_at_valence_band_top_eV": {"+2": 6.21, "+1": 7.12, "0": 8.21, "−2": 11.42}}, "rev-vdW-DF2": {"program": "VASP, shifted towards our DFT code", "charge": -2, "energy_eV": 4.91}, "agreement": {"on_the_sign": "they agree", "spread_eV": 0.42, "spread_as_percent_of_the_mean_size": 8}}, "explaining_quantities": {"about": "These are for the first supercell, and the charges that came out stable, except those whose energy is only an estimate. Each functional relaxes from the last one's structure, and stops once it's predicted to gain under 8 meV more (16 in r²SCAN, after its first step), so distances may be a few hundredths of an Å off its own minimum, or still the last one's. One k-point can split bonds that should be equal, by as much as 6% for a soft centre in a narrow gap, and so a splitting of that size doesn't show a real distortion. A guest's move off its site may be false too. Orbitals are Kohn–Sham ones at the supercell's one k-point, which misses the band edges, and count from that functional's own valence-band top with no correction for the cell's charge, so they aren't transition levels. The nearest atoms needn't all be bonded.", "host_band_edges_on_r²SCAN's_structure_with_the_mean_potentials_aligned": {"r²SCAN": {"valence_band_top_eV": 0.0, "conduction_band_bottom_eV": 4.9}, "HSE06": {"valence_band_top_eV": -0.73, "conduction_band_bottom_eV": 5.36}}, "host_static_permittivity_in_r²SCAN_principal_values": [19.2, 22.0, 23.7], "r²SCAN": {"moments_and_shares": "within VASP's atomic spheres", "nearest_atoms_of_the_replaced_atom_Å": {"O": [2.03, 2.11, 2.13, 2.13, 2.14, 2.23, 2.26]}, "by_charge": {"+2": {"nearest_atoms_Å": {"O": [1.63, 1.64, 1.66, 1.75, 2.47, 2.53, 2.53]}, "guest_off_its_site_Å": 0.94, "largest_move_of_a_host_atom_Å": 1.82, "the_cell's_moment_μB": 0, "highest_filled_orbital": {"eV": -0.06, "percent_on_the_guest": 0}, "lowest_empty_orbital": {"eV": 3.04, "percent_on_the_guest": 0}}, "+1": {"nearest_atoms_Å": {"O": [1.6, 1.61, 1.66, 1.74, 2.52], "Hf": [2.73, 2.8]}, "guest_off_its_site_Å": 0.94, "largest_move_of_a_host_atom_Å": 1.43, "the_cell's_moment_μB": 1, "moment_on_the_guest_μB": -0.01, "highest_filled_orbital": {"eV": -0.04, "percent_on_the_guest": 0}, "lowest_empty_orbital": {"eV": 0.58, "percent_on_the_guest": 0}}, "0": {"no_atom_moved_in_this_functional": true, "nearest_atoms_Å": {"O": [1.64, 1.66, 1.76, 1.77, 2.53, 2.83], "Hf": [2.85]}, "guest_off_its_site_Å": 0.81, "largest_move_of_a_host_atom_Å": 1.21, "the_cell's_moment_μB": 0, "highest_filled_orbital": {"eV": 0.17, "percent_on_the_guest": 0}, "lowest_empty_orbital": {"eV": 4.31, "percent_on_the_guest": 1}}, "-2": {"no_atom_moved_in_this_functional": true, "nearest_atoms_Å": {"O": [1.55, 1.6, 1.6, 2.9, 2.98], "Hf": [2.9, 3.05]}, "guest_off_its_site_Å": 1.05, "largest_move_of_a_host_atom_Å": 0.26, "the_cell's_moment_μB": 0, "highest_filled_orbital": {"eV": 0.05, "percent_on_the_guest": 0}, "lowest_empty_orbital": {"eV": 4.98, "percent_on_the_guest": 0}}}}, "HSE06": {"moments_and_shares": "Hirshfeld's and Voronoi's, in our DFT code", "nearest_atoms_of_the_replaced_atom_Å": {"O": [2.03, 2.11, 2.13, 2.13, 2.14, 2.23, 2.25]}, "by_charge": {"+2": {"nearest_atoms_Å": {"O": [1.62, 1.62, 1.65, 1.75, 2.45, 2.49, 2.52]}, "guest_off_its_site_Å": 0.94, "largest_move_of_a_host_atom_Å": 1.83, "the_cell's_moment_μB": 0, "highest_filled_orbital": {"eV": -0.06, "percent_on_the_guest": 0}, "lowest_empty_orbital": {"eV": 5.34, "percent_on_the_guest": 1}}, "+1": {"nearest_atoms_Å": {"O": [1.58, 1.59, 1.63, 1.76, 2.47], "Hf": [2.71, 2.77]}, "guest_off_its_site_Å": 0.98, "largest_move_of_a_host_atom_Å": 1.46, "the_cell's_moment_μB": 1, "moment_on_the_guest_μB": 0.01, "highest_filled_orbital": {"eV": -0.05, "percent_on_the_guest": 0}, "lowest_empty_orbital": {"eV": 2.14, "percent_on_the_guest": 1}}, "0": {"nearest_atoms_Å": {"O": [1.62, 1.65, 1.74, 1.74, 2.46, 2.84], "Hf": [2.84]}, "guest_off_its_site_Å": 0.81, "largest_move_of_a_host_atom_Å": 1.23, "the_cell's_moment_μB": 0, "highest_filled_orbital": {"eV": 0.29, "percent_on_the_guest": 1}, "lowest_empty_orbital": {"eV": 6.03, "percent_on_the_guest": 1}}, "-2": {"nearest_atoms_Å": {"O": [1.55, 1.59, 1.59, 2.89, 2.96], "Hf": [2.9, 3.05]}, "guest_off_its_site_Å": 1.04, "largest_move_of_a_host_atom_Å": 0.25, "the_cell's_moment_μB": 0, "highest_filled_orbital": {"eV": 0.0, "percent_on_the_guest": 0}, "lowest_empty_orbital": {"eV": 6.16, "percent_on_the_guest": 1}}}}, "DD-RSH-CAM": {"moments_and_shares": "Hirshfeld's and Voronoi's, in our DFT code", "nearest_atoms_of_the_replaced_atom_Å": {"O": [2.03, 2.11, 2.12, 2.13, 2.14, 2.23, 2.27]}, "by_charge": {"+2": {"nearest_atoms_Å": {"O": [1.61, 1.61, 1.64, 1.74, 2.44, 2.48, 2.57]}, "guest_off_its_site_Å": 0.95, "largest_move_of_a_host_atom_Å": 1.86, "the_cell's_moment_μB": 0, "highest_filled_orbital": {"eV": -0.06, "percent_on_the_guest": 0}, "lowest_empty_orbital": {"eV": 6.58, "percent_on_the_guest": 1}}, "+1": {"nearest_atoms_Å": {"O": [1.58, 1.58, 1.62, 1.77, 2.5], "Hf": [2.7, 2.76]}, "guest_off_its_site_Å": 1.0, "largest_move_of_a_host_atom_Å": 1.49, "the_cell's_moment_μB": 1, "moment_on_the_guest_μB": 0.01, "highest_filled_orbital": {"eV": -0.05, "percent_on_the_guest": 0}, "lowest_empty_orbital": {"eV": 3.73, "percent_on_the_guest": 1}}, "0": {"nearest_atoms_Å": {"O": [1.61, 1.65, 1.73, 1.74, 2.48, 2.84], "Hf": [2.83]}, "guest_off_its_site_Å": 0.82, "largest_move_of_a_host_atom_Å": 1.27, "the_cell's_moment_μB": 0, "highest_filled_orbital": {"eV": 0.21, "percent_on_the_guest": 1}, "lowest_empty_orbital": {"eV": 7.07, "percent_on_the_guest": 1}}, "-2": {"nearest_atoms_Å": {"O": [1.54, 1.58, 1.59, 2.9, 3.01], "Hf": [2.89, 3.05]}, "guest_off_its_site_Å": 1.05, "largest_move_of_a_host_atom_Å": 0.26, "the_cell's_moment_μB": 0, "highest_filled_orbital": {"eV": 0.01, "percent_on_the_guest": 0}, "lowest_empty_orbital": {"eV": 7.21, "percent_on_the_guest": 1}}}}}, "structure": {"host": {"relaxed_in": "r²SCAN", "relaxed_by": "our DFT code", "cell": {"a": 5.246, "b": 5.03, "c": 5.059}, "sites": [["Hf", "4a", 0.0325, 0.2329, 0], ["O", "4a", 0.1329, 0.4299, 0.3604], ["O", "4a", 0.2322, 0.9611, 0.75]], "starting_structure": "a calculated one from the Materials Project"}, "defect_in_r²SCAN": {"supercell_vectors_Å": [[10.492, 0.0, 0.0], [5.246, -10.06, 0.0], [5.246, 0.0, -10.118]], "the_16_nearest_atoms_from_the_guest_by_charge_Å": {"+2": [["O", -1.36, -0.23, 0.88], ["O", 1.13, -0.5, 1.08], ["O", 0.78, -0.5, -1.38], ["O", 0.23, 1.73, 0.02], ["O", 0.44, 1.95, 1.45], ["O", 1.58, 1.86, -0.66], ["O", -1.93, -0.25, -1.61], ["Hf", -0.51, -1.46, 2.32], ["O", -1.07, -2.49, -0.95], ["Hf", 2.46, -1.5, -0.2], ["Hf", -0.56, -1.42, -2.71], ["Hf", -2.8, -1.46, -0.21], ["Hf", 2.19, 0.84, 2.3], ["Hf", 2.06, 0.83, -2.73], ["O", 0.35, -3.13, 1.59], ["O", -2.17, 2.54, 1.49]], "+1": [["O", -1.36, -0.78, 0.32], ["O", 0.46, 1.12, 1.07], ["O", 1.18, -1.12, 0.3], ["O", 0.27, 1.07, -1.35], ["O", 1.63, 1.12, -1.56], ["Hf", -0.37, -2.19, 1.59], ["Hf", 2.28, 0.16, 1.61], ["O", -2.07, 1.86, 0.8], ["O", 1.21, -1.39, -2.34], ["O", -1.72, -0.94, -2.31], ["O", 1.03, -1.21, 2.85], ["Hf", -0.4, 2.89, 1.64], ["Hf", -2.97, 0.16, 1.56], ["O", -1.6, -0.81, 2.85], ["Hf", 2.56, -2.15, -0.97], ["Hf", -2.63, -2.16, -0.95]], "0": [["O", 0.48, 0.97, 1.23], ["O", -1.34, -0.9, 0.39], ["O", 1.19, -1.23, 0.38], ["O", 0.14, 1.06, -1.41], ["O", 1.63, 1.07, -1.6], ["O", -2.06, 1.7, 0.94], ["Hf", 2.27, 0.01, 1.73], ["Hf", -0.35, -2.3, 1.67], ["O", 1.21, -1.57, -2.24], ["O", -1.74, -1.15, -2.23], ["Hf", -0.37, 2.72, 1.76], ["Hf", -2.95, 0.0, 1.66], ["O", 1.05, -1.38, 2.96], ["O", -1.58, -0.97, 2.95], ["Hf", 2.57, -2.3, -0.85], ["Hf", -2.62, -2.32, -0.84]], "-2": [["O", -1.13, 0.73, -0.77], ["O", 0.23, 0.09, 1.58], ["O", 1.37, 0.05, -0.82], ["O", 0.95, -2.45, 1.22], ["Hf", 2.33, 1.71, -0.11], ["O", -1.83, -2.03, 1.18], ["Hf", -0.68, 1.7, 2.43], ["O", 0.87, -2.53, -1.5], ["O", -2.43, 0.72, 1.73], ["O", 0.94, 2.7, 1.14], ["O", 0.72, 2.7, -1.38], ["Hf", -0.66, 1.68, -2.62], ["Hf", 1.9, -1.02, 2.36], ["O", -2.04, -2.14, -1.51], ["Hf", -2.91, 1.66, -0.1], ["O", 2.85, 0.68, 1.68]]}}}, "notes": {"on all the methods": ["Charges from +2 to −2 were calculated, in a supercell of 96 atoms whose images lie 10.5 Å apart. There, at one mean-value k-point, away from Γ, VASP relaxed 126 defect structures with PBEsol, and then, with r²SCAN, the best at each charge that the defect held. A relaxation stops, often at its first step in the second functional, once it is predicted to gain under 4 meV more in the first or 8 meV in the second (16 after its first step), and that gain is counted. One that runs out of steps may have up to 50 meV left. The size correction (after Kumagai and Oba) uses a static permittivity of 19 to 24 by axis. Of the structures in PBEsol, 60 began from random distortions, at charges of +2, +1, 0, −1 and −2, and 20 of these came to no usable end. Where PBEsol left other forms near the best there, the lowest few were relaxed in r²SCAN too. Last, twelve in PBEsol began from the best structure of a nearby charge. That stage found no clearly lower state that is counted. Since the first supercell's size can decide between close structures, one more of them, at a charge of +2, was relaxed in r²SCAN in a larger one too. No clearly lower state came of that.", "The search didn't go past a charge of +2, at which two O are bonded to each other. Such a state can often take a further hole, so a higher charge may be stable.", "This Be has no valence electron left to give once the defect's charge is −2, so at 0 and +2 the further holes are on the host's atoms.", "Only the nearest neighbours are listed, so longer bonds may be left out.", "Every value leaves out spin–orbit coupling, which in r²SCAN narrows the host's gap by 0.05 eV (1%).", "The host was relaxed with its symmetry kept. On a coarser k-mesh that both codes took, VASP's gap with the supercell's PAW files differs from our DFT code's in HSE06 by −0.092 eV (−1.5%), and in DD-RSH-CAM by −0.169 eV (−2.4%). The conduction-band bottom is set by our DFT code's gap, so depths below it from VASP's cells would change by as much against VASP's own.", "DD-RSH-CAM's share of exact exchange comes from the electronic permittivity in r²SCAN, and wasn't made self-consistent. Fitted to the screening in the random-phase approximation on r²SCAN's bands, its inverse range is 1.53 Å⁻¹.", "The search can still miss a lower structure. In 91 settled defects of a random sample, twelve further random starting structures at each charge that they held lowered the least energy at some Fermi level by over 0.1 eV in 11, in r²SCAN's first supercell. The median of those falls was 0.4 eV (17% of the gap), and the largest 1.9 eV. Counting unstable charges too, 27 of 424 states fell by over 0.1 eV. This record's values include no such further random structures.", "To scale any error here, 0.1 eV is 1.6% of this crystal's gap in HSE06. The tests and other runs of ours that the methods' notes cite mostly used earlier builds of the programs."], "on r²SCAN": ["Aligned by the mean electrostatic potential, HSE06's valence-band top lies 0.73 eV below r²SCAN's, and its conduction-band bottom 0.46 eV above r²SCAN's, whose gap is 4.90 eV with the supercell's settings. Unless it is said below, a deep level stays put while those edges move, so its depth changes by that edge's shift.", "With r²SCAN, VASP also relaxed the states that are stable or nearly so in a larger supercell, of 192 atoms whose images lie 14.3 Å apart, and corrected them likewise. That changed their energies by +0.06 eV at +2, +0.03 eV at +1, +0.03 eV at 0, +0.03 eV at −1, −0.01 eV at −1 with the hole trapped and +0.01 eV at −2. The results include those changes, while the structures and the relaxation that follows a capture are the first cell's. Any other charge takes the change of the nearest one that was repeated without a trapped carrier. Counting from the valence-band top, the first cell alone gave (+2/+1) at 0.71 eV; (+1/0) at 0.99 eV; (0/−2) at 1.43 eV.", "The level (0/−2) takes more than one electron at once (negative U), and there the charge −1 lies 0.17 eV higher with its hole self-trapped (and its self-interaction taken out).", "At a charge of −2, it has 3 O at 1.55 to 1.60 Å, where Hf had 7 O at 2.03 to 2.24 Å (of which 4 O are now 2.90 to 3.32 Å away), and lies 1.0 Å off the site. At a charge of 0, it has 4 O at 1.64 to 1.77 Å, where Hf had 7 O at 2.03 to 2.24 Å (of which 3 O are now 2.53 to 3.05 Å away), and lies 0.8 Å off the site, and one O atom has moved 1.2 Å towards the defect's site, and two O have formed a bond of 1.51 Å. At a charge of +1, with one unpaired electron and 54% of the atoms' spin on one O, it has 4 O at 1.60 to 1.74 Å, where Hf had 7 O at 2.03 to 2.24 Å (of which 3 O are now 2.52 to 3.03 Å away), and lies 0.9 Å off the site, and one O atom has moved 1.4 Å towards the defect's site, and two O have formed a bond of 1.38 Å. At a charge of +2, it has 4 O at 1.63 to 1.75 Å, where Hf had 7 O at 2.03 to 2.24 Å (of which 3 O are now 2.47 to 2.53 Å away), and lies 0.9 Å off the site, and one O atom has moved 1.8 Å off its site, and two O have formed a bond of 1.46 Å.", "The following capture's numbers are only for information, and aren't settled, since one of its two states is never stable. At a charge of −1 the defect can capture an electron from the conduction-band bottom, which frees 4.83 eV. The atoms then move, by 3.1 amu^½ Å in mass-weighted distance, and give 1.21 eV to phonons, so the emission peaks at 3.62 eV. Of that relaxation, 0.30 eV is the correction for the cell's size, mostly for the ions' polarisation beyond it. The motion and its forces are only those within the cell. By the forces that set off that motion, the phonons' mean energy is 57 meV, and so the Huang–Rhys factor is 21. That makes the band 0.62 eV wide at half its height in the cold, and 0.69 eV at 300 K. The two states' parabolas cross 2.7 eV up, which is the classical barrier to capture without light. Any error in HSE06's gap passes into these energies. This capture is at the level (−1/−2), 1.25 eV above the valence-band top and 4.83 eV below the conduction-band bottom. That isn't among the levels above, since the state at a charge of −1 misses being stable by 0.17 eV where it comes nearest. In that state the hole traps itself. 62% of its orbital is on one O, with 18% on another O nearby. The first O's 3 bonds to Hf, of 2.06 to 2.12 Å, lengthen by between 0.04 and 0.15 Å.", "With the Fermi level at the valence-band top, the formation energy is 5.85 eV at a charge of −1. By these runs that charge is never stable.", "O₂ is taken as no richer than at 1000 K and 1 bar, and all else is at 0 K. With the Fermi level less than 2.53 eV below the conduction-band bottom its energy is below zero, so it would form until it had pushed the Fermi level back.", "The level (+2/+1) lies inside r²SCAN's own valence band, and would leave the gap if it moved with that edge to HSE06's. By this method, the last hole at a charge of +2 is bound hardly more deeply, if at all, than one that traps itself in the perfect crystal, which gains 0.57 eV with its self-interaction avoided. So it may belong or pass to the host, and that charge may not be stable. HSE06 often makes so wide a gap too narrow, by a few tenths of an eV or, in the widest, by over 2 eV, so levels may lie further from one edge or both than is given, and one just inside the true gap may be missed. The edges' error also passes into the formation energies of charged states, and of those with a shallow or localised carrier.", "At a charge of +2, some of the holes are in a bond between the host's own O atoms. In r²SCAN the lowest such bond that we found in the perfect crystal, calculated likewise, has its own level (+2/0) 0.42 eV above the valence-band top. To move two of the defect's holes into one far away would cost 0.82 eV at +2. The perfect crystal wasn't tried with several such bonds, which may attract each other, so a level at which a second one forms may still be the host's.", "The chemical potentials rest on energies at 0 K in r²SCAN, by our DFT code, of the elements, the host and any competing phases, each relaxed within its symmetry and searched for lower magnetic states in small cells. Those phases were picked from lists of known and predicted crystals by earlier calculations and learned potentials' estimates, so one may have been missed. Unmeasured cells that seem to be only the host with a little of the guest weren't counted.", "Between the charges +2 and +1 this Be's Bader charge changes by only 0.01 e, so the carriers that make that difference probably lie mostly on the host's atoms.", "Between the charges +1 and 0 this Be's Bader charge changes by only 0.01 e, so the carriers that make that difference probably lie mostly on the host's atoms.", "Between the charges 0 and −2 this Be's Bader charge changes by only 0.01 e, so the carriers that make that difference probably lie mostly on the host's atoms."], "on HSE06": ["Our DFT code then relaxed the perfect cell and six of the defect's structures in HSE06, on the same lattice. The perfect cell's atoms moved by up to 0.01 Å, which gained 0.01 eV, and the defect's structures were given the same moves beforehand. The valence-band top and the gap of 6.09 eV are HSE06's by our DFT code for the crystal's own cell, whose atoms were relaxed likewise, but on a k-mesh and with its symmetry kept. That widened the gap by 0.01 eV.", "At each structure's end our DFT code searched for a lower electronic state, with the net spin free. The atoms were held in that search, so it can miss a state that is lower only once they have moved. For the states that count it found none more than 0.03 eV lower.", "With r²SCAN, VASP also relaxed the states that are stable or nearly so in a larger supercell, of 192 atoms whose images lie 14.3 Å apart, and corrected them likewise. That changed their energies by +0.06 eV at +2, +0.03 eV at +1, +0.03 eV at 0, −0.01 eV at −1 and +0.01 eV at −2. HSE06 wasn't run in that cell, and its energies at those charges are given the same changes. Any other charge takes the change of the nearest one that was repeated without a trapped carrier. Where its own hole is spread and not trapped, that state takes the change of the one without it.", "As the Fermi level rises through the gap, the defect's charge goes from +2 to +1, then 0, then −2. (+2/+1) lies 0.92 eV above the valence-band top and 5.18 eV below the conduction-band bottom. (+1/0) lies 1.09 eV above the valence-band top and 5.01 eV below the conduction-band bottom. (0/−2) lies 1.60 eV above the valence-band top and 4.49 eV below the conduction-band bottom. It takes more than one electron at once (negative U), and there the charge −1 lies 0.49 eV higher.", "Counting from the valence-band top, the study from r²SCAN's energies, in HSE06's gap of 6.08 eV on r²SCAN's structure, has (+2/+1) at 0.69 eV; (+1/0) at 0.98 eV; (0/−2) at 1.42 eV.", "At a charge of −2, it has 3 O at 1.55 to 1.59 Å, where Hf had 7 O at 2.03 to 2.24 Å (of which 4 O are now 2.89 to 3.30 Å away), and lies 1.0 Å off the site. At a charge of 0, it has 4 O at 1.62 to 1.74 Å, where Hf had 7 O at 2.03 to 2.24 Å (of which 3 O are now 2.46 to 3.03 Å away), and lies 0.8 Å off the site, and one O atom has moved 1.2 Å towards the defect's site, and two O have formed a bond of 1.45 Å. At a charge of +1, with one unpaired electron and 86% of the atoms' spin on two O, it has 4 O at 1.58 to 1.76 Å, where Hf had 7 O at 2.03 to 2.24 Å (of which 3 O are now 2.47 to 3.06 Å away), and lies 1.0 Å off the site, and one O atom has moved 1.5 Å towards the defect's site, and two O have formed a bond of 1.31 Å. At a charge of +2, it has 4 O at 1.62 to 1.75 Å, where Hf had 7 O at 2.03 to 2.24 Å (of which 3 O are now 2.45 to 2.52 Å away), and lies 0.9 Å off the site, and one O atom has moved 1.8 Å off its site, and two O have formed a bond of 1.41 Å.", "The defect's own relaxation in HSE06 gained 0.12 eV at +2, 0.10 eV at +1, 0.05 eV at 0, 0.05 eV at −1 and 0.01 eV at −2.", "The following capture's numbers are only for information, and aren't settled, since one of its two states isn't counted as stable. At a charge of 0 the defect can capture an electron from the conduction-band bottom, which frees 4.00 eV. The atoms then move, by 8.0 amu^½ Å in mass-weighted distance, and give 4.12 eV to phonons, which is more than that, so it gives off no light. Of that relaxation, 0.28 eV is the correction for the cell's size, mostly for the ions' polarisation beyond it. The motion and its forces are only those within the cell. By the forces that set off that motion, the phonons' mean energy is 31 meV, and so the Huang–Rhys factor is 134. The two states' parabolas cross 0.00 eV up, which is the classical barrier to capture without light. Any error in HSE06's gap passes into these energies. This capture is at the level (0/−1), 2.09 eV above the valence-band top and 4.00 eV below the conduction-band bottom. That isn't among the levels above, since the state at a charge of −1 misses being stable by 0.49 eV where it comes nearest. In that state, with one unpaired electron and 72% of the atoms' spin on one O, it has 4 O at 1.64 to 1.81 Å, where Hf had 7 O at 2.03 to 2.24 Å (of which 4 O are now 2.99 to 3.66 Å away), and lies 1.3 Å off the site.", "The charge +1 is stable by only 0.09 eV, which is within this method's error, so it may not be stable at all. In the study in r²SCAN, the last hole at a charge of +2 is bound hardly more deeply, if at all, than one that traps itself in the perfect crystal, which gains 0.57 eV with its self-interaction avoided. So it may belong or pass to the host, and that charge may not be stable. HSE06 often makes so wide a gap too narrow, by a few tenths of an eV or, in the widest, by over 2 eV, so levels may lie further from one edge or both than is given, and one just inside the true gap may be missed.", "The search can miss holes that are trapped on separate anions, and the hybrid was given a further start for them only where its notes say so, on one choice of atoms. So a state with several holes may lie lower than any here, by some tenths of an eV or more, which would move or add levels on the valence band's side.", "At a charge of +2, some of the holes are in a bond between the host's own O atoms. In HSE06 the lowest such bond that we found in the perfect crystal, calculated likewise, has its own level (+2/0) 0.56 eV above the valence-band top. To move two of the defect's holes into one far away would cost 0.89 eV at +2. The perfect crystal wasn't tried with several such bonds, which may attract each other, so a level at which a second one forms may still be the host's."], "on DD-RSH-CAM": ["Our DFT code then relaxed the perfect cell and six of the defect's structures in DD-RSH-CAM, on the same lattice. The perfect cell's atoms moved by up to 0.01 Å, which gained 0.03 eV, and the defect's structures were given the same moves beforehand. The valence-band top and the gap of 7.12 eV are DD-RSH-CAM's by our DFT code for the crystal's own cell, whose atoms were relaxed likewise, but on a k-mesh and with its symmetry kept. That widened the gap by 0.03 eV. DD-RSH-CAM's share of exact exchange falls from 100% at short range to 21% at long range, which is the inverse of the crystal's electronic permittivity, and is half way between at 0.3 Å. Where a band edge is made of d levels whose shell isn't full, DD-RSH-CAM's gap can be far too wide: by 1 to 3 eV in the monoxides from MnO to NiO (Liu et al., 2020, J. Phys.: Condens. Matter 32, 015502). In our tests it is 0.7 eV too wide in TiO₂, whose shell is empty, and in LiCoO₂, whose cobalt has no moment, it is 6.5 eV where HSE06 gives 4.2.", "At each structure's end our DFT code searched for a lower electronic state, with the net spin free. The atoms were held in that search, so it can miss a state that is lower only once they have moved. For the states that count it found none more than 0.03 eV lower.", "With r²SCAN, VASP also relaxed the states that are stable or nearly so in a larger supercell, of 192 atoms whose images lie 14.3 Å apart, and corrected them likewise. That changed their energies by +0.06 eV at +2, +0.03 eV at +1, +0.03 eV at 0, −0.01 eV at −1 and +0.01 eV at −2. DD-RSH-CAM wasn't run in that cell, and its energies at those charges are given the same changes. Any other charge takes the change of the nearest one that was repeated without a trapped carrier. Where its own hole is spread and not trapped, that state takes the change of the one without it.", "As the Fermi level rises through the gap, the defect's charge goes from +2 to +1, then 0, then −2. (+2/+1) lies 1.56 eV above the valence-band top and 5.56 eV below the conduction-band bottom. (+1/0) lies 1.91 eV above the valence-band top and 5.22 eV below the conduction-band bottom. (0/−2) lies 2.27 eV above the valence-band top and 4.85 eV below the conduction-band bottom. It takes more than one electron at once (negative U), and there the charge −1 lies 0.34 eV higher.", "Counting from the valence-band top, the study from r²SCAN's energies, in HSE06's gap of 6.1 eV, has (+2/+1) at 0.69 eV; (+1/0) at 0.98 eV; (0/−2) at 1.42 eV. That puts (+2/+1) 5.40 eV, (+1/0) 5.10 eV and (0/−2) 4.66 eV below HSE06's conduction-band bottom.", "At a charge of −2, it has 3 O at 1.54 to 1.59 Å, where Hf had 7 O at 2.03 to 2.25 Å (of which 4 O are now 2.90 to 3.34 Å away), and lies 1.1 Å off the site. At a charge of 0, it has 4 O at 1.61 to 1.74 Å, where Hf had 7 O at 2.03 to 2.25 Å (of which 3 O are now 2.48 to 3.07 Å away), and lies 0.8 Å off the site, and one O atom has moved 1.3 Å towards the defect's site, and two O have formed a bond of 1.44 Å. At a charge of +1, with one unpaired electron and 66% of the atoms' spin on one O, it has 4 O at 1.58 to 1.77 Å, where Hf had 7 O at 2.03 to 2.25 Å (of which 3 O are now 2.50 to 3.10 Å away), and lies 1.0 Å off the site, and one O atom has moved 1.5 Å towards the defect's site, and two O have formed a bond of 1.30 Å. At a charge of +2, it has 4 O at 1.61 to 1.74 Å, where Hf had 7 O at 2.03 to 2.25 Å (of which 3 O are now 2.44 to 2.57 Å away), and lies 0.9 Å off the site, and one O atom has moved 1.9 Å off its site, and two O have formed a bond of 1.40 Å.", "The defect's own relaxation in DD-RSH-CAM gained 0.21 eV at +2, 0.15 eV at +1, 0.08 eV at 0, 0.09 eV at −1 and 0.03 eV at −2.", "The following capture's numbers are only for information, and aren't settled, since one of its two states isn't counted as stable. At a charge of 0 the defect can capture an electron from the conduction-band bottom, which frees 4.51 eV. The atoms then move, by 8.2 amu^½ Å in mass-weighted distance, and give 4.34 eV to phonons, so the emission peaks at 0.16 eV. Of that relaxation, 0.28 eV is the correction for the cell's size, mostly for the ions' polarisation beyond it. The motion and its forces are only those within the cell. By the forces that set off that motion, the phonons' mean energy is 25 meV, and so the Huang–Rhys factor is 171. That makes the band 0.78 eV wide at half its height in the cold, and 1.16 eV at 300 K. The two states' parabolas cross 0.00 eV up, which is the classical barrier to capture without light. Any error in DD-RSH-CAM's gap passes into these energies. This capture is at the level (0/−1), 2.62 eV above the valence-band top and 4.51 eV below the conduction-band bottom. That isn't among the levels above, since the state at a charge of −1 misses being stable by 0.34 eV where it comes nearest. In that state, with one unpaired electron and 80% of the atoms' spin on one O, it has 4 O at 1.63 to 1.78 Å, where Hf had 7 O at 2.03 to 2.25 Å (of which 4 O are now 3.00 to 3.69 Å away), and lies 1.3 Å off the site.", "In the study in r²SCAN, the last hole at a charge of +2 is bound hardly more deeply, if at all, than one that traps itself in the perfect crystal, which gains 0.57 eV with its self-interaction avoided. So it may belong or pass to the host, and that charge may not be stable.", "The search can miss holes that are trapped on separate anions, and the hybrid was given a further start for them only where its notes say so, on one choice of atoms. So a state with several holes may lie lower than any here, by some tenths of an eV or more, which would move or add levels on the valence band's side.", "At a charge of +2, some of the holes are in a bond between the host's own O atoms. In DD-RSH-CAM the lowest such bond that we found in the perfect crystal, calculated likewise, has its own level (+2/0) 1.28 eV above the valence-band top. To move two of the defect's holes into one far away would cost 0.92 eV at +2. The perfect crystal wasn't tried with several such bonds, which may attract each other, so a level at which a second one forms may still be the host's."]}, "run_times": ["HSE06 single point, with a search for lower states, in our DFT code (96 atoms): 877 s on 8 vCPUs (AMD EPYC).", "HSE06 relaxation, with a search for lower states, in our DFT code (96 atoms): 593 s on 8 vCPUs (AMD EPYC).", "HSE06 band edges of the host in our DFT code (12 atoms): 23 s on 16 vCPUs (AMD EPYC).", "HSE06 relaxation of the host's own cell in our DFT code (12 atoms): 108 s on 8 vCPUs (Intel Xeon).", "HSE06 band edges of the host in our DFT code (12 atoms): 85 s on 8 vCPUs (Intel Xeon).", "HSE06 relaxation, with a search for lower states, in our DFT code, 6 runs (96 atoms): 21 to 37 s each on one H200.", "DD-RSH-CAM single point, with a search for lower states, in our DFT code (96 atoms): 1,168 s on 8 vCPUs (AMD EPYC).", "DD-RSH-CAM relaxation, with a search for lower states, in our DFT code (96 atoms): 1,048 s on 8 vCPUs (AMD EPYC).", "DD-RSH-CAM band edges of the host in our DFT code (12 atoms): 36 s on 16 vCPUs (AMD EPYC).", "DD-RSH-CAM relaxation of the host's own cell in our DFT code (12 atoms): 129 s on 8 vCPUs (AMD EPYC).", "DD-RSH-CAM band edges of the host in our DFT code (12 atoms): 186 s on 8 vCPUs (Intel Xeon).", "DD-RSH-CAM relaxation, with a search for lower states, in our DFT code, 6 runs (96 atoms): 41 to 65 s each on one H200.", "HSE06 single point, with a search for lower states, in our DFT code (96 atoms): 22 s on one H200.", "DD-RSH-CAM single point, with a search for lower states, in our DFT code (96 atoms): 40 s on one H200.", "HSE06 single point of a reference in our DFT code, 2 runs (2 atoms): 10 to 61 s each on 8 vCPUs (AMD EPYC).", "r²SCAN single point, with a search for lower states, in our DFT code, 5 runs (96 atoms): 89 to 225 s each on 8 vCPUs (AMD EPYC, Intel Xeon).", "r²SCAN single point of a reference in our DFT code, 2 runs (2 atoms): 3 to 7 s each on 8 vCPUs (AMD EPYC).", "G₀W₀ of the host in our DFT code (12 atoms): 14 s on 16 vCPUs (AMD EPYC).", "G₀W₀ of a doped supercell in our DFT code, 3 runs (96 atoms): 111 to 126 s each on 16 vCPUs (AMD EPYC)."]}